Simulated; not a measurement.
{"material": "Ag(111) on Mo-ended MoC(0001) (tungsten carbide structure)", "family": "metal films on conducting carbides and nitrides", "design": {"metal": "Ag(111)", "substrate": "MoC(0001):Mo"}, "interface": "Ag(111) on Mo-ended MoC(0001) (tungsten carbide structure)", "metal_structure": "fcc", "model": "A clean film on a clean face, at 0 K. It is strained to a common cell with at least six of its atoms to a layer, and never to a smaller one or a multiple of that, even where the two lattices match, so it usually meets the face at many different sites. The work of adhesion is the work to part them, or twice the metal's surface energy if that is less. The contact angle follows from it by the Young–Dupré equation.", "method": "r²SCAN+rVV10 with PAW at 450 eV, in the DFT code. The learned potential PET-MAD searched for the face's reconstruction and the film's placing, and DFT relaxed the lowest that it found, with the ceramic's lower half held and the film's outer layers rigid. There is no dipole correction. Each material's crystal and surface energy, and an insulator's band edges, were calculated once beforehand, and aren't among this design's timed runs.", "check_against_measurements": {"summary": "The work of adhesion was compared with published wetting, mostly read at second hand (Samsonov 1980, Xiao 1996, Nicholas 1998, Frage 2002, and others). Nearly all is of liquid drops, whose works were divided by 0.78, the median ratio of the liquids' measured tensions to the calculated surface energies. Only six pairs on these crystals were scored, too few for a verdict. Changes between Ag, Cu, Co and Ni on TiN were 0.89 J/m² off, against 1.68 for predicting none. The one change of substrate was 2.7 J/m² off, against a single doubtful angle for Co on ZrN, so the least change is supported only for a change of metal. On TiN and TiC, Ag, Cu, Co and Sn came out 0.5 to 1.2 J/m² too high. Pairs that reacted in the laboratory or were disputed were left out, though some are allowed here, such as Co on TiC. The angle was not scored, and the height is unchecked. Those six are all on the rock salt structure. Two that were found later, Cu on Mo₂C and Ag on Ti₂SnC, were missed by 0.1 and 0.2 J/m². The second was calculated to wet fully, so its value is just twice silver's surface energy. The other structures are unchecked, as are films of Sb, Bi and compounds.", "properties": {"work of adhesion": {"bar": "missed, with an error in a change of 1.30 J/m² where at most 0.45 was allowed, on 4 independent changes where 8 were needed", "least_change_taken_as_resolved": "1.5 J/m²"}}}, "warnings": ["This face's ending names its highest atoms, or an ionic crystal's highest cation, which needn't make up its whole outer plane."], "work_of_adhesion_J_per_m2": 2.48, "work_to_part_J_per_m2": 2.77, "work_to_part_before_sides_relax_J_per_m2": 2.86, "work_to_part_by_PET_MAD_J_per_m2": 2.54, "given_back_as_sides_relax_J_per_m2": {"film": 0.05, "ceramic": 0.03}, "contact_angle_degrees": 0, "metal_surface_energy_J_per_m2": 1.24, "ceramic_surface_energy_mean_of_both_faces_J_per_m2": 5.04, "first_layer_above_highest_ceramic_atom_angstrom": 2.51, "first_layer_to_nearest_ceramic_atom": {"Ag–Mo": {"least_angstrom": 2.72, "mean_angstrom": 2.79, "film_atoms": 7, "film_atoms_near_the_least": 7, "near_means_within_angstrom": 0.35}, "Ag–C": {"least_angstrom": 3.82, "mean_angstrom": 3.99, "film_atoms": 7, "film_atoms_near_the_least": 6, "near_means_within_angstrom": 0.35}}, "in_the_top_angstrom_of_a_cell_of_the_bare_face": "1 Mo", "area_angstrom2": 51.2, "film_principal_strains": [0.0084, 0.0084], "angle_as_laid_between_film_shortest_in_plane_bond_and_face_shortest_repeat_degrees": 21.8, "k_mesh": [4, 4, 1], "crystals": ["MoC is indexed in P-6m2, with a = 2.906 Å, c = 2.815 Å, as DFT relaxed it. It started from the Materials Project's entry mp-2305, which PET-MAD relaxed first."], "structure_relaxed_by_PET_MAD": {"cell_angstrom": [[-7.265, 2.517, 0.0], [-5.812, -5.033, 0.0], [0.0, 0.0, 27.38]], "elements": ["Mo", "Mo", "Mo", "Mo", "Mo", "Mo", "Mo", "C", "C", "C", "C", "C", "C", "C", "Mo", "Mo", "Mo", "Mo", "Mo", "Mo", "Mo", "C", "C", "C", "C", "C", "C", "C", "Mo", "Mo", "Mo", "Mo", "Mo", "Mo", "Mo", "C", "C", "C", "C", "C", "C", "C", "Ag", "Ag", "Ag", "Ag", "Ag", "Ag", "Ag", "Ag", "Ag", "Ag", "Ag", "Ag", "Ag", "Ag", "Ag", "Ag", "Ag", "Ag", "Ag", "Ag", "Ag", "Ag", "Ag", "Ag", "Ag", "Ag", "Ag", "Ag"], "positions_angstrom": [[-10.21, -2.54, 12.212], [-8.728, -0.049, 12.203], [-7.265, -2.512, 12.206], [-5.807, 0.042, 12.213], [-4.388, -2.479, 12.205], [-2.848, -0.002, 12.206], [-7.235, 2.499, 12.214], [-4.34, 0.832, 10.863], [-8.723, -1.694, 10.856], [-7.249, -4.189, 10.857], [-5.821, -1.666, 10.857], [-11.626, -1.661, 10.862], [-2.904, -1.681, 10.867], [-7.276, 0.83, 10.862], [-10.171, -2.517, 9.418], [-8.719, -0.002, 9.42], [-7.265, -2.516, 9.413], [-5.812, 0.001, 9.417], [-4.361, -2.514, 9.422], [-2.903, 0.001, 9.421], [-0.0, 0.001, 9.418], [-4.359, 0.839, 8.069], [-8.718, -1.678, 8.069], [-7.265, -4.194, 8.069], [-5.812, -1.678, 8.069], [-11.624, -1.678, 8.069], [-2.906, -1.678, 8.069], [-7.265, 0.839, 8.069], [-10.171, -2.516, 6.581], [-8.718, 0.001, 6.581], [-7.265, -2.516, 6.581], [-5.812, 0.001, 6.581], [-4.359, -2.516, 6.581], [-2.906, 0.001, 6.581], [-5.812, -5.032, 6.581], [-4.358, 0.84, 5.5], [-8.717, -1.677, 5.5], [-7.264, -4.193, 5.5], [-5.811, -1.677, 5.5], [-11.623, -1.677, 5.5], [-2.905, -1.677, 5.5], [-7.264, 0.84, 5.5], [-13.985, -1.485, 14.714], [-8.92, -2.201, 14.715], [-11.164, -0.505, 14.837], [-6.28, -1.2, 14.722], [-14.366, -4.26, 14.813], [-9.511, -5.124, 14.812], [-11.678, -3.304, 14.763], [-13.34, -3.042, 17.166], [-8.362, -3.778, 17.122], [-10.626, -2.001, 17.172], [-12.93, -0.19, 17.128], [-7.942, -0.902, 17.122], [-16.042, -4.136, 17.166], [-11.08, -4.867, 17.167], [-12.725, -4.62, 19.527], [-15.008, -2.822, 19.527], [-10.027, -3.542, 19.527], [-12.31, -1.744, 19.527], [-7.328, -2.463, 19.527], [-9.611, -0.665, 19.527], [-4.63, -1.384, 19.527], [-13.97, -1.504, 21.88], [-8.989, -2.223, 21.88], [-11.272, -0.426, 21.88], [-6.29, -1.145, 21.88], [-14.386, -4.38, 21.88], [-9.404, -5.1, 21.88], [-11.687, -3.302, 21.88]]}, "structure_relaxed_by_DFT": {"cell_angstrom": [[-7.265, 2.517, 0.0], [-5.812, -5.033, 0.0], [0.0, 0.0, 27.38]], "elements": ["Mo", "Mo", "Mo", "Mo", "Mo", "Mo", "Mo", "C", "C", "C", "C", "C", "C", "C", "Mo", "Mo", "Mo", "Mo", "Mo", "Mo", "Mo", "C", "C", "C", "C", "C", "C", "C", "Mo", "Mo", "Mo", "Mo", "Mo", "Mo", "Mo", "C", "C", "C", "C", "C", "C", "C", "Ag", "Ag", "Ag", "Ag", "Ag", "Ag", "Ag", "Ag", "Ag", "Ag", "Ag", "Ag", "Ag", "Ag", "Ag", "Ag", "Ag", "Ag", "Ag", "Ag", "Ag", "Ag", "Ag", "Ag", "Ag", "Ag", "Ag", "Ag"], "positions_angstrom": [[-10.217, -2.536, 12.23], [-8.738, -0.047, 12.217], [-7.266, -2.51, 12.216], [-5.801, 0.046, 12.23], [-4.383, -2.466, 12.216], [-2.842, -0.011, 12.218], [-7.237, 2.492, 12.229], [-4.334, 0.831, 10.897], [-8.725, -1.697, 10.888], [-7.249, -4.187, 10.886], [-5.823, -1.666, 10.887], [-11.628, -1.656, 10.896], [-2.903, -1.681, 10.892], [-7.278, 0.825, 10.895], [-10.173, -2.518, 9.433], [-8.72, -0.005, 9.43], [-7.266, -2.517, 9.43], [-5.812, 0.001, 9.432], [-4.362, -2.514, 9.43], [-2.902, -0.0, 9.43], [0.0, -0.001, 9.432], [-4.359, 0.839, 8.069], [-8.718, -1.678, 8.069], [-7.265, -4.194, 8.069], [-5.812, -1.678, 8.069], [-11.624, -1.678, 8.069], [-2.906, -1.678, 8.069], [-7.265, 0.839, 8.069], [-10.171, -2.516, 6.581], [-8.718, 0.001, 6.581], [-7.265, -2.516, 6.581], [-5.812, 0.001, 6.581], [-4.359, -2.516, 6.581], [-2.906, 0.001, 6.581], [-5.812, -5.032, 6.581], [-4.358, 0.84, 5.5], [-8.717, -1.677, 5.5], [-7.264, -4.193, 5.5], [-5.811, -1.677, 5.5], [-11.623, -1.677, 5.5], [-2.905, -1.677, 5.5], [-7.264, 0.84, 5.5], [-14.046, -1.507, 14.672], [-8.902, -2.15, 14.674], [-11.17, -0.536, 14.827], [-6.244, -1.253, 14.684], [-14.37, -4.254, 14.808], [-9.534, -5.122, 14.798], [-11.687, -3.317, 14.719], [-13.328, -3.03, 17.102], [-8.362, -3.784, 17.057], [-10.614, -2.028, 17.106], [-12.931, -0.199, 17.068], [-7.942, -0.906, 17.063], [-16.045, -4.14, 17.114], [-11.1, -4.875, 17.102], [-12.724, -4.611, 19.415], [-15.007, -2.813, 19.415], [-10.026, -3.532, 19.415], [-12.309, -1.735, 19.415], [-7.327, -2.454, 19.415], [-9.61, -0.656, 19.415], [-4.629, -1.375, 19.415], [-13.969, -1.495, 21.768], [-8.988, -2.214, 21.768], [-11.271, -0.416, 21.768], [-6.289, -1.136, 21.768], [-14.384, -4.371, 21.768], [-9.403, -5.09, 21.768], [-11.686, -3.293, 21.768]]}, "work_of_adhesion_is_capped": "The calculated work to part is larger than the metal's own work of cohesion, so the work of adhesion is the latter. The work to part is the interface's, and a margin of under about 0.1 J/m² doesn't settle which would break first.", "run_times": ["search of a film's placings with PET-MAD (70 atoms): 52 s on 16 vCPUs (AMD EPYC).", "r²SCAN+rVV10 relaxation of a slab, 5 runs (28 to 70 atoms): 37 to 215 s each on 16 vCPUs (AMD EPYC, Intel Xeon)."]}